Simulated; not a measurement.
{"formula": "CdSeO4", "space_group": "Pmn2_1", "property": "orbital make-up of the electronic states", "method": {"name": "r²SCAN, with Löwdin's projections of the states", "program": "our DFT code", "known_error": "In our tests on 61 crystals, our DFT code and VASP agreed within 0.05 eV on a centre and 1 point on a share nine times in ten, but another choice of orbitals often changes a share by 10 to 60% of itself, and typically moves a centre by 0.1 eV, or by 0.3 for an early metal's d and 0.7 for a metal's p."}, "notes": ["Our DFT code projects the states on free atoms' orbitals, made orthogonal by Löwdin's method, and our own script averages over energy, so counts and shares are approximate.", "A shell's centre is the mean energy of the middle 80% of its filled states, over all its element's atoms, and its marks are the means around their 10% and 90% points. Its count includes its share of the bonds, so a formally empty shell has one too.", "What a shell has below the lowest energy that is counted, as in the 2s bands of N, O and F, is left out, so its count can be short.", "In our tests against measurement (in arXiv:1505.05245 and arXiv:2007.11150), r²SCAN put the d states of Zn and Cd 1.6 to 3.2 eV too high.", "Energies are from the valence-band top, and states are counted down to −12 eV, or −17 for Cd 4d. A shell may have gaps between its marks, so its centre is a mean and needn't be a level. Weight in a distant band can pull a mark far out, and the centre too.", "The shares of the highest filled and the lowest empty state are means over any states that are degenerate with them. Those within 0.3 eV can differ, since a flatter band nearby can outweigh that state.", "These states are calculated without spin–orbit coupling, which would split Se 4p.", "The remaining notes are on the crystal's structure and ground state.", "The gap in r²SCAN is typically 20 to 30% too narrow, by our tests."], "caution": "Some of these results are doubtful; see the notes after them.", "structure": {"cell": {"a": 6.602, "b": 4.948, "c": 4.968}, "sites": [["Cd", "2a", 0, 0.1024, 0], ["Se", "2a", 0, 0.653, 0.4604], ["O", "2a", 0, 0.3308, 0.3901], ["O", "2a", 0, 0.6895, 0.7883], ["O", "4b", 0.1958, 0.8082, 0.3179]], "relaxed_in": "r²SCAN", "starting_structure": "a calculated one from the Materials Cloud three-dimensional crystals database, as copied in the data set Massive Atomic Diversity"}, "values": {"filled_shells": {"Cd 4d": {"electrons_per_atom": 9.9, "centre_eV": -5.76, "lower_mark_eV": -6.6, "upper_mark_eV": -4.1}, "Se 4p": {"electrons_per_atom": 1.4, "centre_eV": -5.17, "lower_mark_eV": -6.6, "upper_mark_eV": -3.1}, "O 2p": {"electrons_per_atom": 4.9, "centre_eV": -2.17, "lower_mark_eV": -6.2, "upper_mark_eV": -0.3}}, "shares_within_0.3_eV_of_the_valence_band_top_percent": {"O 2p": 95, "Cd 4d": 4, "the rest": 1}, "shares_within_0.3_eV_of_the_conduction_band_bottom_percent": {"O 2p": 17, "the rest": 83}, "shares_of_the_highest_filled_state_percent": {"O 2p": 99, "the rest": 1}, "shares_of_the_lowest_empty_state_percent": {"O 2p": 14, "the rest": 86}}, "ground_state": {"method": "r²SCAN", "program": "our DFT code", "energy_above_hull_meV_per_atom": 8, "magnetic_order": "none"}, "notes_on_the_results": {"notes": ["The rest of the states lies in shells that aren't named, such as most elements' outer s, or in no orbital, as between the atoms. At the conduction-band bottom it is so large that the named shells are a poor description. Most metals' empty p shells aren't projected on, so their neighbours' counts and shares take in part of that weight.", "The remaining notes are on the crystal's structure and ground state.", "The crystal lies 8 meV per atom above another structure of this formula, one from the Materials Project in space group Cmcm."]}, "run_times": {"this_property": ["Our DFT code, r²SCAN single point with density of states (12 atoms, 100 k-points, 1,089-point k-mesh for the density of states): 17 s on 16 vCPUs (AMD EPYC)."]}}